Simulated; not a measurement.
{"formula": "Y4ScMg3", "space_group": "P4/mmm", "property": "magnetic moments under pressure", "method": {"name": "r²SCAN, from cells of slightly less and more volume with the shape and atoms relaxed, at 0 K", "program": "dft", "known_error": "In our tests of r²SCAN on three strongly magnetic metals, the net moment's fall with pressure was within 12% of the measured one in two of them, but three times too small in YFe₂, and in 29 crystals whose d ln m/d ln V was 1 or more, another meta-GGA found no magnetic order in half, and typically differed by a factor of two in the rest."}, "caution": "The crystal's structure or ground state is in some doubt; see the notes after the results.", "structure": {"cell": {"a": 3.75, "c": 16.017}, "sites": [["Y", "2g", 0, 0, 0.13], ["Y", "2g", 0, 0, 0.378], ["Sc", "1c", 0.5, 0.5, 0], ["Mg", "1d", 0.5, 0.5, 0.5], ["Mg", "2h", 0.5, 0.5, 0.255]], "relaxed_in": "r²SCAN", "starting_structure": "a calculated one from the Alexandria database"}, "values": {"log_moment_slope_with_log_volume": 0.54, "hydrostatic_bulk_modulus_GPa": 43.7}, "ground_state": {"method": "r²SCAN", "program": "dft", "energy_above_hull_meV_per_atom": 22, "magnetic_order": "antiferromagnetic"}, "notes_on_the_results": {"notes": ["With 2% less and more volume (steps of 0.02 in ln V), and the shape and atoms relaxed, in the same magnetic order, the pressure changes by +0.90 and −0.85 GPa, which is a bulk modulus of 43.7 GPa. Each 1% of volume changes a by 0.37% and c by 0.26%.", "The integral of the spin density's size, which is 0.32 μB per atom, changes by −1.09% when squeezed and by +1.05% when stretched, so d ln m/d ln V is 0.54.", "The remaining notes are on the crystal's structure and ground state.", "DFT often gives a metal weak moments that the real one lacks, so this one's may not be real."]}, "run_times": {"this_property": ["r²SCAN relaxation in a fixed cell, 5 runs (8 atoms, 507 k-points, spin-polarised): from 27 s (1 step) to 82 s (3 steps) on 16 vCPUs (AMD EPYC), summing to 4.8 min."]}}